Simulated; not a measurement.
{"formula": "CsAg(NO3)2", "space_group": "C2/m", "property": "electric field gradients and quadrupole couplings", "method": {"name": "r²SCAN", "program": "dft", "known_error": "In our tests on 74 crystals, 83 quadrupole couplings of various elements lay typically 10% from the measured ones, and within 25% four times in five, though small ones can be far off."}, "notes": ["The gradients are for atoms at rest. Vzz is the tensor's principal value of largest size. A coupling is the size of eQVzz/h, for the isotope's tabulated quadrupole moment Q (Stone, IAEA, INDC(NDS)-0833, 2021). A site's number counts its element's sites in the structure's order.", "The remaining notes are on the crystal's structure and ground state.", "r²SCAN puts Cu's and Ag's filled d levels too high, so such a compound's gap is typically 0.8 to 1.5 eV too narrow, and can close."], "caution": "Some of these results are doubtful; see the notes after them.", "values": {"sites": {"Cs": {"Vzz_1e21_V_per_m2": -5.06, "asymmetry": 0.63, "isotope": "133Cs", "quadrupole_coupling_size_MHz": 0.42, "highest_NQR_line_MHz": 0.086}, "Ag": {"Vzz_1e21_V_per_m2": -8.08, "asymmetry": 0.97}, "N1": {"Vzz_1e21_V_per_m2": -0.63, "asymmetry": 0.58, "Vzz_axis": "along b", "isotope": "14N", "quadrupole_coupling_size_MHz": 0.314, "highest_NQR_line_MHz": 0.281}, "N2": {"Vzz_1e21_V_per_m2": 0.36, "asymmetry": 0.83, "Vzz_axis": "along b", "isotope": "14N", "quadrupole_coupling_size_MHz": 0.178, "highest_NQR_line_MHz": 0.17}, "O1": {"Vzz_1e21_V_per_m2": 21.2, "asymmetry": 0.92, "isotope": "17O", "quadrupole_coupling_size_MHz": 13.1, "highest_NQR_line_MHz": 3.52}, "O2": {"Vzz_1e21_V_per_m2": 21.8, "asymmetry": 0.62, "isotope": "17O", "quadrupole_coupling_size_MHz": 13.5, "highest_NQR_line_MHz": 3.81}, "O3": {"Vzz_1e21_V_per_m2": 21.2, "asymmetry": 0.72, "isotope": "17O", "quadrupole_coupling_size_MHz": 13.1, "highest_NQR_line_MHz": 3.64}, "O4": {"Vzz_1e21_V_per_m2": 21.3, "asymmetry": 0.91, "isotope": "17O", "quadrupole_coupling_size_MHz": 13.2, "highest_NQR_line_MHz": 3.53}, "O5": {"Vzz_1e21_V_per_m2": 21.5, "asymmetry": 0.69, "isotope": "17O", "quadrupole_coupling_size_MHz": 13.3, "highest_NQR_line_MHz": 3.71}}}, "structure": {"cell": {"a": 20.633, "b": 5.572, "c": 5.496, "beta": 96.13}, "sites": [["Cs", "4i", 0.0905, 0, 0.286], ["Ag", "4i", 0.3213, 0, 0.1796], ["N", "4i", 0.2597, 0, 0.6617], ["N", "4i", 0.4611, 0, 0.2344], ["O", "4i", 0.2186, 0, 0.8127], ["O", "4i", 0.2408, 0, 0.436], ["O", "4i", 0.3196, 0, 0.7322], ["O", "4i", 0.4786, 0, 0.7414], ["O", "8j", 0.0702, 0.3051, 0.7781]], "relaxed_in": "r²SCAN", "starting_structure": "a calculated one from the Materials Project"}, "ground_state": {"method": "r²SCAN", "program": "dft", "energy_above_hull_meV_per_atom": 0, "magnetic_order": "none"}, "notes_on_the_results": {"notes": ["By Löwdin's projections, N1's p orbital along the axis of Vzz holds 1.16 electrons, and the two across it 0.98 each on average; N2's p orbital along the axis of Vzz holds 0.98 electrons, and the two across it 1.07 each on average. These counts move charge from anions to cations, so they compare only between sites with like neighbours, and to about 0.03 electron. In our tests an imbalance of under 0.2 electron followed the gradient poorly.", "Where the asymmetry is near 1, Vzz's sign and axis say little."]}, "run_times": {"this_property": ["r²SCAN single point with electric field gradients (20 atoms, 135 k-points): 11 s on 16 vCPUs (AMD EPYC).", "r²SCAN single point (20 atoms, 135 k-points): 11 s on 16 vCPUs (AMD EPYC).", "Together these used 5.9 vCPU-minutes."]}}